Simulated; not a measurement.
{"formula": "Na4PuO4(OH)3·2H2O", "space_group": "P-1", "property": "band gap", "method": {"name": "HSE06, without phonons or spin–orbit coupling", "program": "dft", "known_error": "We have no test on such magnets, and in our tests on four magnetic dioxides of actinides HSE06 missed the measured gap by 0.3 eV on average."}, "notes": ["The least direct gap is taken within one spin.", "Spin–orbit coupling, which is left out, splits a partly filled f shell, and may change this gap markedly.", "Coordinates of k are in the reciprocal axes of the conventional cell.", "The remaining notes are on the crystal's structure and ground state.", "A partly filled 5f shell has several states in r²SCAN, and a calculation can end in one that is up to 0.1 eV per atom above the lowest, with another gap and another ranking of the magnetic orders.", "r²SCAN puts the filled 5f levels of plutonium too high and the empty ones too low, so the real gap may be much wider than r²SCAN's, as it was by 1.5 to 2 eV in our tests of three dioxides.", "r²SCAN can choose the wrong magnetic order, or give one to a crystal that really has none."], "caution": "The crystal's structure or ground state is in some doubt; see the notes after the results.", "structure": {"cell": {"a": 5.902, "b": 8.029, "c": 10.823, "alpha": 104.33, "beta": 101.17, "gamma": 106.42}, "sites": [["Na", "2i", 0.0241, 0.2193, 0.0931], ["Na", "2i", 0.1146, 0.3518, 0.4249], ["Na", "2i", 0.2895, 0.0329, 0.584], ["Na", "2i", 0.4465, 0.1591, 0.9243], ["Pu", "2i", 0.1351, 0.9144, 0.2485], ["O", "2i", 0.017, 0.1979, 0.5964], ["O", "2i", 0.0788, 0.9477, 0.7471], ["O", "2i", 0.1081, 0.2722, 0.8958], ["O", "2i", 0.2504, 0.5801, 0.637], ["O", "2i", 0.2566, 0.6327, 0.8836], ["O", "2i", 0.2912, 0.0362, 0.0932], ["O", "2i", 0.3161, 0.4506, 0.2789], ["O", "2i", 0.3515, 0.7812, 0.2411], ["O", "2i", 0.3771, 0.1038, 0.3916], ["H", "2i", 0.0873, 0.3304, 0.6312], ["H", "2i", 0.206, 0.5101, 0.8914], ["H", "2i", 0.2534, 0.6135, 0.7864], ["H", "2i", 0.3511, 0.687, 0.6217], ["H", "2i", 0.327, 0.5688, 0.2665], ["H", "2i", 0.4272, 0.147, 0.1471], ["H", "2i", 0.4895, 0.4545, 0.3096]], "relaxed_in": "r²SCAN", "starting_structure": "a measured one from the Crystallography Open Database"}, "values": {"band_gap_eV": 3.62, "gap_type": "between opposite spins", "valence_top_at": "zone-boundary point k = (0, 0, 0.5)", "conduction_bottom_at": "zone-boundary point k = (0.5, −0.5, 0)", "least_direct_gap_eV": 3.7, "least_direct_gap_at": "zone-boundary point k = (0.5, −0.5, 0)", "band_gap_with_spin_orbit_eV": null}, "ground_state": {"method": "r²SCAN", "program": "dft", "energy_above_hull_meV_per_atom": 0, "band_gap_eV": 2.3, "band_gap_with_spin_orbit_eV": 1.79, "magnetic_order": "ferromagnetic", "kind_of_order_is_decided_in_this_method": false}, "notes_on_the_results": {"notes": ["The valence top is in the minority spin, and the conduction bottom in the other.", "HSE06 with spin–orbit coupling isn't set up here for magnets. The change that the coupling makes in r²SCAN would leave a gap of 3.11 eV, but what it does to this partly filled shell there needn't hold in HSE06.", "The remaining notes are on the crystal's structure and ground state.", "The ground state's moments on plutonium are the spins alone, without the orbital moments that spin–orbit coupling brings. The real moments on plutonium, and their order, may be quite different, or they may vanish.", "The magnetic order is undecided, since the lowest states are too close to rank with confidence."]}, "run_times": {"this_property": ["HSE06 single point with band energies, 2 runs (42 atoms, 24 k-points, bands at 4 k-points, spin-polarised): 7.5 to 16 min each on 32 vCPUs.", "PBEsol+U single point, 2 runs (42 atoms, 8 k-points, spin-polarised): 47 to 54 s each on 4 vCPUs (AMD EPYC).", "PBEsol+U search for the lowest filling of the orbitals (42 atoms, 8 k-points, spin-polarised, light settings): 49 s on 4 vCPUs (AMD EPYC).", "Together these used 13 vCPU-hours."]}}